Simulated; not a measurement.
{"step": "Mo(N(CH3)2)4* → Mo(N(CH3)2)3* + N(CH3)2*", "covered_by": "N(CH3)2*, 5 in the cell, or 3.0 a nm²", "face": "Mo(321)", "about": "Part of a network of reactions for the thermal atomic layer deposition of Mo on itself. The slab was cut from the crystal at rev-vdW-DF2's lattice (a = 3.149 Å), and is 8.2 Å thick, with its lowest 45% of atoms held. It has narrow (110) terraces, between close-packed steps. In rev-vdW-DF2's tests of this slab with Cl, CO and an adatom, a finer k-mesh than the energies' moved an energy of adsorption by up to 0.02 eV (0.9%), a wider cell (where the site was the same) by 0.010 eV (0.5%), and more held layers by 0.007 eV (0.4%), where the percentages are of those energies' mean size.", "method": "Plane-wave PAW DFT in our DFT code. rev-vdW-DF2 made the structures and vibrations, from starts that learned potentials proposed, and r²SCAN+rVV10, optB88-vdW and RPBE are single points on those structures. optB88-vdW is close kin to rev-vdW-DF2, so their agreement shows little. RPBE has no dispersion, so it binds large fragments too weakly, to the slab and to each other. A star marks what is adsorbed. Energies are electronic, with no zero-point energy unless they say so. PET-MAD ran with D3 dispersion. The slab is Mo99, with its lowest 45 atoms held, in a cell of 1.67 nm² by 27.5 Å, with a dipole correction. Its k-mesh is 2×2 shifted for structures and 2×2 shifted for energies, which are extrapolated from a Gaussian smearing of 0.2 eV. Each energy had a search for lower electronic states. rev-vdW-DF2's also tested for a magnet, and the other methods have spin only where it found one. In a bond or a structure the slab's atoms are marked (s) and the layer's (l), and z is from the slab's highest atom under the layer alone. Atoms count as bonded within 1.22 times the sum of their covalent radii plus 0.1 Å, and hollows of different stacking aren't told apart. Wavenumbers are with the slab held still, so by the reduced mass the stretch of a bond to one of its atoms is too low, by up to about half where that atom is much the lighter. The layer is held still too, so the stretch of a heavy atom's bond to one of its light atoms can be several times too low. The layer's copies are spectators, and whatever the equation names is added to them. Every structure has that same count, which stay whole on the slab but are arranged anew, and its energy is taken against the layer alone, as its own search arranged it, which needn't be the lowest way. What is added can squeeze the spectators into the rest of a small cell, which can cost more than on a wide face at this coverage. Only a metal atom that is added, bare or in a complex, may bond to spectators, and not if one of its ligands is their like. Any other bond to one counts as another species, and so as another step. Whether such a layer would form, or last at a process's temperature, isn't tested here. Each reactant and product is at its lowest found, in a cell of its own with the whole layer. But Mo(N(CH3)2)4* was sought by landing the free molecule, so a lower form may lie behind a barrier. A path may pass through such a form, and the values still count from the given one.", "the_layer_alone_in_rev-vdW-DF2": {"copies_by_their_bonds": {"N to 2 Mo": 5}}, "search": "The learned potential PET-MAD began 18 scans and 40 guesses with the bonds half made, tried tops in 64 further arrangements of the spectators, and refined the lowest. DFT tried 2 of its lowest paths, and a lower one may exist. Moves between sites, of the spectators too, are taken to be faster than the step.", "known_errors": ["Against 15 barriers of small molecules on Ru, Rh, Ir and NiAl, derived from measurements (three are those of functionals that match molecular beams, one of them RPBE), the mean absolute error was 0.41 eV (46% of the mean size) in rev-vdW-DF2, 0.50 (55%) in r²SCAN+rVV10, 0.35 (39%) in optB88-vdW and 0.16 (18%) in RPBE. On average rev-vdW-DF2 put the 7 from the gas 0.56 eV (77%) too low, the 5 splittings on the surface 0.29 eV (31%) too low and the 3 recombinations 0.28 eV (22%) too high. In rev-vdW-DF2, 29 differences between them of over 0.2 eV (0.87 on average) were 58% off, and 86% had the right sign. So rev-vdW-DF2 missed our pass mark (0.2 eV and 25%, with differences under 50% off and 85% right in sign). RPBE met it. Trends between faces are barely tested. No measured case had a halogen, a precursor or a large ligand, or was on Mo or a silicide.", "In all 26 whole reactions that were checked against tabulated enthalpies (of metal halides, carbonyls and RuO₄), all four methods put the way from the gaseous precursor to the film too far uphill, by a mean 1.6 to 1.9 eV a molecule (47% to 57% of the mean size). Their spread doesn't show this error, and how it's shared among the steps is unknown.", "That check is of clean faces. Among spectators only two values were checked, water's binding among O on Ru and CO's barrier to burning among O on Rh (with 0.44 of a layer, against the measured 0.5), and the mean absolute error was 0.18 eV (20% of the mean size) in rev-vdW-DF2, 0.33 (37%) in r²SCAN+rVV10, 0.18 (21%) in optB88-vdW and 0.27 (30%) in RPBE. These are too few for a pass.", "A lower arrangement may exist. A fragment that is no step's reactant has seldom had such a start.", "Of 161 random states and tops on covered faces, a search twice as long from another seed found one lower by over 0.1 eV for 29 (18%), by 1.12 eV at most, and only a higher one for 25. It found one for 1 of the 2 that had none.", "In 14 random cases with no spin in the narrower cells, VASP's r²SCAN+rVV10 gave the saddles' heights over their two ends within 0.008 eV of this program's on average (1.0% of their mean size), and 0.04 eV at worst."], "outcome": "The top is a saddle that was converged on DFT's forces, with a negative curvature along its mode. DFT relaxations from its two sides gave the structures before and after it. Those could stop at 0.05 eV/Å, so either may be a shelf and no true minimum.", "top_above_the_reactants_eV": {"covered": {"rev-vdW-DF2": 0.3, "r²SCAN+rVV10": 0.26, "optB88-vdW": 0.3, "RPBE": 0.3, "range": "0.04 eV, 14% of their mean size (0.04 eV without RPBE)"}}, "top_above_the_free_molecule_eV": {"covered": {"rev-vdW-DF2": -1.71, "r²SCAN+rVV10": -2.24, "optB88-vdW": -1.78, "RPBE": 3.24, "range": "5.48 eV, 244% of their mean size (0.53 eV without RPBE)", "signs": "differ, but only by RPBE's"}}, "entrance": {"about": "A rough estimate of what it costs to get through the layer. PET-MAD pressed the molecule through the layer onto the slab and lifted it off in several ways, and DFT relaxed only the highest point of the lowest one or two, with the height of its centre held and springs that keep its bonds from stretching far, which can raise it. A point whose layer then moved by over 0.8 Å is passed over, so the easiest way in may be lower. It lay 2.3 Å from the slab. That is no saddle, it includes any rearranging of the layer, and the factor has no entropy. The layer moved by up to 0.5 Å in that relaxation, so a point further in may lie higher.", "above_the_free_molecule_eV": {"rev-vdW-DF2": 1.09, "r²SCAN+rVV10": 0.76, "optB88-vdW": 0.91, "RPBE": 5.06, "range": "4.30 eV, 220% of their mean size (0.33 eV without RPBE)", "signs": "agree"}, "°C": [200, 300, 400], "log10_Boltzmann_factor": {"rev-vdW-DF2": [-11.6, -9.6, -8.2], "r²SCAN+rVV10": [-8.1, -6.7, -5.7], "optB88-vdW": [-9.7, -8.0, -6.8], "RPBE": [-53.9, -44.5, -37.9], "range": [45.8, 37.8, 32.2], "range_without_RPBE": [3.5, 2.9, 2.5]}}, "rates": {"about": "By transition-state theory, at kT/h over the highest in free energy of the top and the two sides, with no tunnelling, diffusion or count of equivalent paths. Where two fragments meet, a constant is per site, and is to be multiplied by both coverages. The adsorbate's atoms vibrate harmonically on a rigid slab, with imaginary modes and those under 50 cm⁻¹ raised to that, which understates the entropy of what is loosely bound. They leave out the layer's own vibrations and the entropy of its arrangements. The products apart have no energy here, so no rise to them is counted.", "°C": [200, 300, 400], "forward": {"rev-vdW-DF2_zero_point_change_to_the_top_eV": -0.02, "rev-vdW-DF2_prefactor_over_the_top_at_300_°C_per_s": "8.9e+12", "log10_rate_constant_per_s": {"rev-vdW-DF2": [9.9, 10.5, 10.9], "r²SCAN+rVV10": [10.4, 10.9, 11.2], "optB88-vdW": [9.9, 10.5, 10.9], "RPBE": [9.9, 10.5, 10.9], "range": [0.5, 0.4, 0.3], "range_without_RPBE": [0.5, 0.4, 0.3]}}, "from_the_gas": {"about": "Of an ideal gas that is trapped at every collision, and then either leaves or takes this step, on 15 sites a nm². It assumes a free way to where the path begins, which may be a ready hole in the layer, so the real chance may be orders of magnitude lower, as by the entrance's factor.", "collisions_per_site_and_s_at_10_Pa": [4900.0, 4400.0, 4100.0], "log10_chance_per_collision_if_the_way_in_is_free": {"rev-vdW-DF2": [0.0, 0.0, 0.0], "r²SCAN+rVV10": [0.0, 0.0, 0.0], "optB88-vdW": [0.0, 0.0, 0.0], "RPBE": [-45.8, -39.7, -35.4], "range": [45.8, 39.7, 35.4], "range_without_RPBE": [0.0, 0.0, 0.0]}}}, "in_rev-vdW-DF2": {"apart": {"Mo(N(CH3)2)4*": "Mo to 4 Mo; N to 1 Mo (×3); H to 1 Mo"}, "along_the_path": {"before": {"eV_against_the_top_on_the_structures_mesh": -0.28, "parting_Mo1–N6_Å": 2.22, "bonded": "Mo to 4 Mo; N to 1 Mo (×3)"}, "top": {"eV_against_the_top_on_the_structures_mesh": 0.0, "parting_Mo1–N6_Å": 2.74, "bonded": "Mo to 4 Mo; N to 1 Mo (×3)"}, "after": {"eV_against_the_top_on_the_structures_mesh": -0.56, "parting_Mo1–N6_Å": 3.5, "bonded": "Mo to 4 Mo; N to 2 Mo; N to 1 Mo (×2)"}}, "at_the_top": {"bonds_to_the_slab_Å": {"Mo1–Mo(s)": [2.54, 2.84, 2.88, 3.11], "N6–Mo(s)": [2.17], "N24–Mo(s)": [2.19], "N33–Mo(s)": [2.14]}, "own_bonds_Å": {"C2–N6": 1.48, "N6–C7": 1.47, "Mo1–N15": 2.07, "C11–N15": 1.45, "N15–C16": 1.45, "Mo1–C20": 2.44, "Mo1–H21": 2.04, "C20–H21": 1.16, "Mo1–N24": 2.1, "C20–N24": 1.44, "N24–C25": 1.45, "Mo1–N33": 2.23, "C29–N33": 1.47, "N33–C34": 1.47}, "bader_charge_e": -1.01, "bader_charges_e": {"Mo1": 1.07, "C2": 0.31, "N6": -1.09, "C7": 0.26, "C11": 0.35, "N15": -1.05, "C16": 0.34, "C20": 0.26, "N24": -1.1, "C25": 0.32, "C29": 0.3, "N33": -1.08, "C34": 0.3}, "work_function_eV": {"the_layer_alone": 3.42, "with_it": 3.08}, "wavenumbers_cm-1": "207i 67 74 97 103 130 131 149 159 166 173 180 188 200 218 225 242 258 263 273 280 284 292 293 303 314 319 329 337 355 378 389 452 456 508 511 522 532 553 872 911 915 930 1007 1009 1031 1034 1044 1058 1066 1066 1074 1092 1095 1098 1114 1120 1142 1147 1170 1182 1185 1209 1273 1352 1353 1365 1373 1378 1381 1384 1395 1397 1404 1406 1415 1423 1426 1428 1430 1431 1439 1443 1450 1456 1467 1539 2388 2554 2708 2805 2816 2823 2833 2839 2844 2866 2869 2884 2916 2923 2927 2929 2937 2992 2994 3000 3035 3038 3047 3058", "to_the_nearest_spectators_Å": ["H4–H(l) 1.89", "H37–H(l) 1.94", "H26–H(l) 1.99"], "structure_Å": "Mo1 0.00 0.00 1.56; C2 -3.04 -0.16 3.03; H3 -2.24 0.48 3.44; H4 -3.23 -0.94 3.79; H5 -3.95 0.44 2.93; N6 -2.62 -0.77 1.75; C7 -2.52 -2.23 1.81; H8 -1.57 -2.59 1.39; H9 -2.62 -2.62 2.84; H10 -3.34 -2.76 1.23; C11 0.41 0.63 4.65; H12 -0.46 0.94 5.26; H13 0.88 1.54 4.25; H14 1.14 0.17 5.35; N15 0.05 -0.30 3.60; C16 -0.24 -1.58 4.19; H17 -0.47 -2.34 3.43; H18 -1.11 -1.53 4.88; H19 0.61 -1.96 4.80; C20 1.78 -1.66 1.74; H21 0.68 -1.92 1.47; H22 2.28 -2.44 1.11; H23 1.96 -1.81 2.81; N24 2.06 -0.31 1.30; C25 3.02 0.40 2.13; H26 4.06 0.18 1.82; H27 2.88 0.18 3.20; H28 2.85 1.47 1.96; C29 -2.20 2.48 1.90; H30 -2.53 2.53 2.96; H31 -2.91 1.82 1.36; H32 -2.31 3.47 1.44; N33 -0.79 2.07 1.79; C34 -0.07 3.07 2.58; H35 -0.25 4.07 2.16; H36 -0.41 3.07 3.64; H37 1.01 2.87 2.55; Mo(s) -0.36 -1.23 -0.98; Mo(s) 1.97 0.12 -0.85; Mo(s) -2.30 0.21 -0.16; Mo(s) 0.05 1.87 -0.16; H(l) -4.87 -1.71 3.30; H(l) 2.78 3.02 3.33; H(l) 4.29 -1.75 2.26"}}, "notes": ["On the clean face's lowest proposed path DFT found no saddle, as it only falls towards the products, so there is no top to compare.", "In RPBE the reactant lies above the free molecule at this structure, so barriers and rates from that state mean little there."], "doubts": ["Some of these results are doubtful; see the notes after them."], "notes_on_the_results": {"doubts": ["In rev-vdW-DF2 1 of 4 starts of Mo(N(CH3)2)4* on the clean face didn't stay as they were. The lowest of those became Mo(N(CH3)2)2* + 2 N(CH3)2*, 1.67 eV below the given state, which may be short-lived."]}, "run_times": ["a search for a fragment's layers with the learned potential PET-MAD (216 atoms): 6,592 s on 16 vCPUs (Intel Xeon).", "anneals by molecular dynamics, and relaxations with a learned potential, and not DFT (144 atoms): 97 s on one shared H100.", "relaxations with a learned potential, and not DFT (144 atoms): 2 s on one shared H100.", "rev-vdW-DF2 relaxation of a slab in our DFT code, 4 runs (144 atoms): 239 to 516 s each on 16 vCPUs (AMD EPYC, Intel Xeon).", "rev-vdW-DF2 single point on a slab in our DFT code, with a search for lower electronic states, 3 runs (144 to 181 atoms): 69 to 1,484 s each on 16 vCPUs (AMD EPYC, Intel Xeon).", "a search for a fragment's poses with the learned potential PET-MAD (136 atoms): 3,778 s on 16 vCPUs (Intel Xeon).", "a search for a step's saddles with the learned potential PET-MAD, 2 runs (136 to 181 atoms): 1,074 to 2,272 s each on 16 vCPUs (AMD EPYC).", "a search for a fragment's poses among spectators with the learned potential PET-MAD (181 atoms): 2,927 s on 16 vCPUs (Intel Xeon).", "rev-vdW-DF2 search for a saddle and its ends in our DFT code, with the learned potential PET-MAD choosing the steps (181 atoms): 5,173 s on 16 vCPUs (Intel Xeon).", "r²SCAN+rVV10 single point on a slab in our DFT code, with a search for lower electronic states, 2 runs (144 to 181 atoms): 299 to 340 s each on 16 vCPUs (AMD EPYC).", "optB88-vdW single point on a slab in our DFT code, with a search for lower electronic states, 2 runs (144 to 181 atoms): 81 to 115 s each on 16 vCPUs (AMD EPYC, Intel Xeon).", "RPBE single point on a slab in our DFT code, with a search for lower electronic states, 2 runs (144 to 181 atoms): 75 to 98 s each on 16 vCPUs (AMD EPYC, Intel Xeon).", "rev-vdW-DF2 force constants of an adsorbate by finite differences in our DFT code, 7 runs (181 atoms): 1,192 to 3,187 s each on 16 vCPUs (AMD EPYC, Intel Xeon)."]}